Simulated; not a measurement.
{"formula": "Al2Te3", "space_group": "Cc", "property": "effective masses", "method": {"name": "r²SCAN+rVV10 without spin–orbit coupling or phonons, as the bare bands' conductivity masses, averaged over each edge's carriers at 300 K", "program": "The DFT code and BoltzTraP2 26.3.1", "known_error": "In our tests against HSE06 with spin–orbit coupling, r²SCAN's mean masses were 8% off for the electrons of 12 semiconductors and 13% off for the holes of nine, which were mostly too light."}, "notes": ["A carrier's mass is the harmonic mean over directions.", "The distance to the next band is the least at one k-point, among the states within 0.1 eV of the edge.", "Spin–orbit coupling on its heavy atoms can change the masses markedly.", "Coordinates of k are in the reciprocal axes of the conventional cell.", "The remaining notes are on the crystal's structure and ground state.", "The gap in r²SCAN+rVV10 is typically 20 to 30% too narrow, by our tests.", "With spin–orbit coupling a gap in r²SCAN+rVV10 is usually too narrow, so it needn't be nearer the real one than the gap without."], "values": {"electron_mass_mₑ": 0.41, "electron_masses_by_direction_mₑ": {"at 2° from [101]": 0.19, "along b": 0.92, "at 2° from [10−1]": 1.1}, "electron_density_of_states_mass_mₑ": 0.75, "effective_density_of_conduction_states_at_300_K_per_cm3": 1.6e+19, "conduction_bottom_at": "zone-boundary point k = (0, 1, 0)", "distance_to_the_next_conduction_band_eV": 0.09, "hole_mass_mₑ": 0.73, "hole_masses_by_direction_mₑ": {"at 8° from the normal to the ab plane": 0.3, "along b": 2.0, "at 8° from a": 3.8}, "hole_density_of_states_mass_mₑ": 1.4, "effective_density_of_valence_states_at_300_K_per_cm3": 4.3e+19, "valence_top_at": "Γ", "distance_to_the_next_valence_band_eV": 0.13}, "structure": {"cell": {"a": 7.265, "b": 12.728, "c": 7.241, "beta": 108.63}, "sites": [["Al", "4a", 0, 0.0856, 0], ["Al", "4a", 0.0299, 0.2511, 0.5024], ["Te", "4a", 0.1306, 0.4175, 0.3615], ["Te", "4a", 0.1416, 0.2595, 0.89], ["Te", "4a", 0.1654, 0.0783, 0.3856]], "relaxed_in": "r²SCAN+rVV10", "starting_structure": "a calculated one from the Alexandria database"}, "ground_state": {"method": "r²SCAN+rVV10", "program": "dft", "energy_above_hull_meV_per_atom": 0, "magnetic_order": "none"}, "run_times": {"this_property": ["r²SCAN+rVV10 single point with band energies, 6 runs (10 atoms, 36 k-points): from 12 s (bands at 63 k-points) to 25 s (bands at 320 k-points) on 16 vCPUs (AMD EPYC), summing to 2.1 min.", "BoltzTraP2, band interpolation and Boltzmann transport (10 atoms, 5 bands, 696 irreducible k-points): 42 s on 4 vCPUs (AMD EPYC).", "Together these used 36 vCPU-minutes."]}}